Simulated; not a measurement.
{"formula": "K2(OH)Cl", "space_group": "P2_1/m", "property": "effective masses", "method": {"name": "r²SCAN without spin–orbit coupling or phonons, as the bare bands' conductivity masses, averaged over each edge's carriers at 300 K", "program": "The DFT code and BoltzTraP2 26.3.1", "known_error": "We have no test on bands as narrow as its holes', whose masses depend strongly on the functional, and whose real carriers often hop as small polarons, while in our tests the electrons' masses of 12 semiconductors were 8% off HSE06's."}, "notes": ["A carrier's mass is the harmonic mean over directions.", "The distance to the next band is the least at one k-point, among the states within 0.1 eV of the edge.", "A density-of-states mass gives the effective density of states at 300 K, and can lie under the conductivity mass where a band isn't parabolic.", "Values are capped at 50 mₑ. A heavier mass is only rough, and the interpolation's noise can make it far too light.", "The remaining notes are on the crystal's structure and ground state.", "The gap in r²SCAN is typically 20 to 30% too narrow, by our tests."], "values": {"electron_mass_mₑ": 0.48, "electron_masses_by_direction_mₑ": {"normal to the bc plane": 0.46, "along c": 0.49, "along b": 0.49}, "electron_density_of_states_mass_mₑ": 0.47, "effective_density_of_conduction_states_at_300_K_per_cm3": 8.2e+18, "conduction_bottom_at": "Γ", "distance_to_the_next_conduction_band_eV": 1.71, "hole_mass_mₑ": 26, "hole_masses_by_direction_mₑ": {"along b": 12, "at 7° from c": "over 50", "at 7° from the normal to the bc plane": "over 50"}, "hole_density_of_states_mass_mₑ": 22, "effective_density_of_valence_states_at_300_K_per_cm3": 2.5e+21, "valence_top_at": "Γ", "distance_to_the_next_valence_band_eV": 0.0}, "structure": {"cell": {"a": 6.401, "b": 4.204, "c": 8.165, "beta": 107.49}, "sites": [["K", "2e", 0.2181, 0.25, 0.46], ["K", "2e", 0.2109, 0.25, 0.891], ["O", "2e", 0.8035, 0.25, 0.326], ["H", "2e", 0.6457, 0.25, 0.2843], ["Cl", "2e", 0.6847, 0.25, 0.8032]], "relaxed_in": "r²SCAN", "starting_structure": "a calculated one, made by putting other elements into a structure from the Materials Project or the Crystallography Open Database and relaxing it with the learned potential PET-OMat"}, "ground_state": {"method": "r²SCAN", "program": "dft", "energy_above_hull_meV_per_atom": 8, "magnetic_order": "none"}, "notes_on_the_results": {"notes": ["Holes, whose edge lies at Γ: 11.6 mₑ along b, 53 at 7° from c and 100 at 7° from the normal to the bc plane, with a harmonic mean of 26.2. Their density-of-states mass, with all bands and valleys, is 21.7 mₑ. At the edge's own wavevector, the next band lies 0.10 eV lower. Among the states within 0.1 eV of the edge, that vertical distance falls to zero."]}, "run_times": {"this_property": ["r²SCAN single point with band energies, 2 runs (10 atoms, 50 k-points): 5 s (bands at 5 k-points) and 18 s (bands at 75 k-points) on 4 vCPUs.", "r²SCAN single point with band energies, 4 runs (10 atoms, 50 k-points): from 5 s (bands at 155 k-points) to 10 s (bands at 320 k-points) on 16 vCPUs (Intel Xeon), summing to 32 s.", "BoltzTraP2, band interpolation and Boltzmann transport (10 atoms, 5 bands, 469 irreducible k-points): 36 s on 4 vCPUs (AMD EPYC).", "Together these used 12 vCPU-minutes."]}}